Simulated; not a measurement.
{"formula": "Ni2AuGe4", "space_group": "R-3m", "property": "electric field gradients and quadrupole couplings", "method": {"name": "r²SCAN", "program": "our DFT code", "known_error": "These runs use's own PAW data, which differ from the ground state's."}, "notes": ["The gradients are for atoms at rest. Vzz is the tensor's principal value of largest size. A coupling is the size of eQVzz/h, for the isotope's tabulated quadrupole moment Q (Stone, IAEA, INDC(NDS)-0833, 2021). A site's number counts its element's sites in the structure's order.", "Spin–orbit coupling is left out, which can move the gradients at and beside Au. In our tests it moved some heavy elements' by next to nothing, and Bi's in Bi₂Se₃ by over half."], "caution": "Some of these results are doubtful; see the notes after them.", "values": {"sites": {"Ni": {"Vzz_1e21_V_per_m2": 0.64, "asymmetry": 0.0, "isotope": "61Ni", "quadrupole_coupling_size_MHz": 2.5, "highest_NQR_line_MHz": 1.25}, "Au": {"Vzz_1e21_V_per_m2": -24.7, "asymmetry": 0.0, "Vzz_axis": "along c (towards a neighbouring Ni)", "isotope": "197Au", "quadrupole_coupling_size_MHz": 327, "highest_NQR_line_MHz": 163}, "Ge1": {"Vzz_1e21_V_per_m2": 1.47, "asymmetry": 0.0, "isotope": "73Ge", "quadrupole_coupling_size_MHz": 6.94, "highest_NQR_line_MHz": 1.16}, "Ge2": {"Vzz_1e21_V_per_m2": 6.86, "asymmetry": 0.0, "isotope": "73Ge", "quadrupole_coupling_size_MHz": 32.5, "highest_NQR_line_MHz": 5.42}}}, "structure": {"cell": {"a": 3.897, "c": 25.288}, "sites": [["Ni", "6c", 0, 0, 0.1025], ["Au", "3a", 0, 0, 0], ["Ge", "6c", 0, 0, 0.1984], ["Ge", "6c", 0, 0, 0.395]], "relaxed_in": "r²SCAN", "starting_structure": "a calculated one from the Alexandria database"}, "ground_state": {"method": "r²SCAN", "program": "our DFT code", "energy_above_hull_meV_per_atom": 26, "magnetic_order": "none"}, "notes_on_the_results": {"notes": ["By Löwdin's projections in our DFT code, Au's d orbitals hold 9.56 electrons, and dxy + dx²−y² − (dxz + dyz)/2 − dz² is +0.03, with z along the axis of Vzz. These counts move charge from anions to cations, so they compare only between sites with like neighbours, and to about 0.03 electron. A positive imbalance makes Vzz more positive, but uneven p orbitals, which aren't counted, often outweigh it.", "The gradient at Au is less sure than the known error says. Those of linear gold(I) were 11 to 38% too small, and those of square-planar gold(III) up to 1.9 mm/s off, most of all where the measured one is near zero.", "The gradient at Ni is less sure than the known error says. In our repeats of gradients over 0.3 × 10²¹ V/m² that passed our other checks, our DFT code's and VASP's sizes differed by over a quarter at 17 of 48 sites of Ni, against 4% of the sites of most other elements.", "At Ni, Ge1 and Ge2, a coarser mesh of k-points may change the gradient by up to a quarter, or by 0.04 × 10²¹ V/m² where it is small."]}, "run_times": {"this_property": ["Our DFT code, r²SCAN single point with electric field gradients (7 atoms, 4,624 k-points): 2.2 min on 4 vCPUs (Intel Xeon).", "Our DFT code, r²SCAN single point with electric field gradients on a coarser k-mesh as a check (7 atoms, 2,048 k-points): 30 s on 4 vCPUs (Intel Xeon).", "Our DFT code, r²SCAN single point (7 atoms, 800 k-points): 21 s on 4 vCPUs (AMD EPYC).", "Together these used 12 vCPU-minutes."]}}